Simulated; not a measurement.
{"step": "CH2NH* → CH2N* + H*", "face": "D0₂₃-ZrAl₃(110)", "about": "Part of a network of reactions for the thermal atomic layer deposition of ZrAl3 on itself. The slab was cut from the crystal at rev-vdW-DF2's lattice (a = 4.007, c = 17.296 Å), and is 8.6 Å thick, with its lowest 57% of atoms held and Al outermost. In rev-vdW-DF2 it had the lowest surface energy of 26 endings of 5 low-index faces that aren't polar, each in its smallest cell, at chemical potentials midway between those of the film's equilibria with its two neighbouring solids. In rev-vdW-DF2's tests of this slab with Cl, CO and an adatom, a finer k-mesh than the energies' moved an energy of adsorption by up to 0.03 eV (1.9%), a wider cell (where the site was the same) by 0.01 eV (0.7%), and more held layers by 0.05 eV (3.6%), where the percentages are of those energies' mean size. The film is taken to be this form of the crystal, though it may grow in another, or be amorphous.", "method": "Plane-wave PAW DFT in our DFT code. rev-vdW-DF2 made the structures and vibrations, from starts that learned potentials proposed, and r²SCAN+rVV10, optB88-vdW and RPBE are single points on those structures. optB88-vdW is close kin to rev-vdW-DF2, so their agreement shows little, and RPBE has no dispersion, so it binds large fragments too weakly. A star marks what is adsorbed. Each fragment is alone in its cell on a clean face, where a film that grows is crowded and rough. Energies are electronic, with no zero-point energy unless they say so. The slab is Al66Zr18, with its lowest 48 atoms held, in a cell of 1.47 nm² by 25 Å, with a dipole correction. Its k-mesh is 2×2 shifted for structures and 3×3 shifted for energies, which are extrapolated from a Gaussian smearing of 0.2 eV. Each energy had a search for lower electronic states. rev-vdW-DF2's also tested for a magnet, and the other methods have spin only where it found one. Wavenumbers are with the slab held still, so by the reduced mass the stretch of a bond to one of its atoms is too low, by up to about half where that atom is much the lighter. Reactants and products are each at their lowest found, and apart, from runs that aren't among those timed here. Free molecules and solids were relaxed in rev-vdW-DF2 too, in cells and meshes of their own, and each method has one cutoff for them and the slab. Atoms count as bonded within 1.22 times the sum of their covalent radii plus 0.1 Å, and hollows of different stacking aren't told apart.", "search": "The learned potential PET-MAD began 18 scans and 40 guesses with the bonds half made, and refined the lowest, which it also tried at 24 other places. Another learned potential climbed from 32 copies of the lowest tops. DFT tried 2 of the lowest paths, and a lower one may exist. Moves between sites and conformers are taken to be faster than the step. One calculator jumped between all these structures, which is the likely cause of any warning on its trajectory's energy.", "known_errors": ["Against 15 barriers of small molecules on Ru, Rh, Ir and NiAl, derived from measurements (three are those of functionals that match molecular beams, one of them RPBE), the mean absolute error was 0.41 eV (46% of the mean size) in rev-vdW-DF2, 0.50 (55%) in r²SCAN+rVV10, 0.35 (39%) in optB88-vdW and 0.16 (18%) in RPBE. On average rev-vdW-DF2 put the 7 from the gas 0.56 eV (77%) too low, the 5 splittings on the surface 0.29 eV (31%) too low and the 3 recombinations 0.28 eV (22%) too high. In rev-vdW-DF2, 29 differences between them of over 0.2 eV (0.87 on average) were 58% off, and 86% had the right sign. So rev-vdW-DF2 missed our pass mark (0.2 eV and 25%, with differences under 50% off and 85% right in sign). RPBE met it. Trends between faces are barely tested. No measured case had a halogen, a precursor or a large ligand, or was on Mo or a silicide.", "A random 162 steps were searched again on PET-MAD alone, about three times as hard and from another seed. In rev-vdW-DF2 its top was over 0.1 eV lower (about 14% of a typical barrier) in 24, and that much higher in 11. Only 10 of the lower ones were converged saddles that lead to the products, and those were at most 0.5 eV lower.", "As a test of the program alone, VASP made r²SCAN+rVV10 single points on the same structures for 1099 steps of smaller fragments without spin. Its barriers differed from our DFT code's by a mean 0.004 eV (0.6% of their mean size), and by at most 0.03."], "outcome": "The top is a saddle that was converged on DFT's forces, with a negative curvature along its mode. DFT relaxations from its two sides gave the structures before and after it. Those could stop at 0.05 eV/Å, so either may be a shelf and no true minimum.", "top_above_the_reactants_eV": {"rev-vdW-DF2": 1.07, "r²SCAN+rVV10": 1.18, "optB88-vdW": 1.11, "RPBE": 1.16, "range": "0.11 eV, 10% of their mean size (0.11 eV without RPBE)"}, "top_above_the_free_molecule_eV": {"rev-vdW-DF2": -0.73, "r²SCAN+rVV10": -0.73, "optB88-vdW": -0.72, "RPBE": 0.08, "range": "0.81 eV, 143% of their mean size (0.01 eV without RPBE)", "signs": "differ, but only by RPBE's"}, "reaction_energy_eV": {"rev-vdW-DF2": -0.49, "r²SCAN+rVV10": -0.47, "optB88-vdW": -0.48, "RPBE": -0.36, "range": "0.13 eV, 29% of their mean size (0.02 eV without RPBE)", "signs": "agree"}, "rates": {"about": "By transition-state theory, at kT/h over the highest in free energy of the top and the two sides, with no tunnelling, diffusion or count of equivalent paths. Where two fragments meet, a constant is per site, and is to be multiplied by both coverages. The adsorbate's atoms vibrate harmonically on a rigid slab, with imaginary modes and those under 50 cm⁻¹ raised to that, which understates the entropy of what is loosely bound.", "°C": [200, 300, 400], "forward": {"rev-vdW-DF2_zero_point_change_to_the_top_eV": -0.2, "rev-vdW-DF2_prefactor_over_the_top_at_300_°C_per_s": "9.7e+12", "log10_rate_constant_per_s": {"rev-vdW-DF2": [3.6, 5.3, 6.5], "r²SCAN+rVV10": [2.4, 4.3, 5.7], "optB88-vdW": [3.2, 5.0, 6.2], "RPBE": [2.7, 4.5, 5.9], "range": [1.2, 1.0, 0.8], "range_without_RPBE": [1.2, 1.0, 0.8]}}, "backward": {"rev-vdW-DF2_zero_point_change_to_the_top_eV": -0.04, "rev-vdW-DF2_prefactor_over_the_top_at_300_°C_per_s": "9.7e+12", "log10_rate_constant_per_s": {"rev-vdW-DF2": [-3.2, -0.4, 1.7], "r²SCAN+rVV10": [-4.2, -1.2, 1.0], "optB88-vdW": [-3.6, -0.6, 1.4], "RPBE": [-2.8, 0.0, 2.0], "range": [1.4, 1.2, 1.0], "range_without_RPBE": [1.0, 0.8, 0.7]}}, "from_the_gas": {"about": "Of an ideal gas that is trapped at every collision, and then either leaves or takes this step, on 15 sites a nm².", "collisions_per_site_and_s_at_10_Pa": [15000.0, 14000.0, 13000.0], "log10_chance_per_collision": {"rev-vdW-DF2": [0.0, 0.0, 0.0], "r²SCAN+rVV10": [0.0, 0.0, 0.0], "optB88-vdW": [0.0, 0.0, 0.0], "RPBE": [-4.2, -4.2, -4.2], "range": [4.2, 4.2, 4.2], "range_without_RPBE": [0.0, 0.0, 0.0]}}}, "in_rev-vdW-DF2": {"apart": {"CH2NH*": "C to 1 Al; N to 1 Al and 1 Zr", "CH2N*": "C to 1 Zr; N to 2 Al and 1 Zr", "H*": "H to 2 Al"}, "along_the_path": {"before": {"eV_against_the_top_on_the_structures_mesh": -0.93, "parting_N4–H5_Å": 1.03, "bonded": "C to 1 Al; N to 1 Al and 1 Zr"}, "top": {"eV_against_the_top_on_the_structures_mesh": 0.0, "parting_N4–H5_Å": 1.46, "bonded": "C to 1 Al; N to 2 Al and 1 Zr; H to 1 Zr"}, "after": {"eV_against_the_top_on_the_structures_mesh": -0.7, "parting_N4–H5_Å": 2.46, "bonded": "C to 1 Al; N to 2 Al and 1 Zr; H to 2 Al and 1 Zr"}}, "at_the_top": {"bonds_to_the_slab_Å": {"C1–Al(s)": [2.02], "N4–Al(s)": [1.88, 2.21], "N4–Zr(s)": [2.26], "H5–Zr(s)": [2.03]}, "own_bonds_Å": {"C1–H2": 1.1, "C1–H3": 1.1, "C1–N4": 1.44}, "bader_charge_e": -1.95, "bader_charges_e": {"C1": -0.2, "H2": 0.01, "H3": 0.01, "N4": -1.55, "H5": -0.23}, "work_function_eV": {"clean": 4.21, "with_it": 4.16}, "d_band_centre_of_the_bonded_atoms_when_clean_eV": 1.24, "largest_move_of_a_slab_atom_Å": 0.34, "wavenumbers_cm-1": "1302i 185 269 355 438 448 607 626 868 1095 1119 1352 1406 2920 3012", "structure_Å": "C1 0.00 0.00 1.54; H2 -1.02 0.25 1.88; H3 0.70 -0.15 2.37; N4 0.46 0.85 0.47; H5 -0.20 2.15 0.50; Al(s) -0.11 -1.21 -0.07; Zr(s) -0.57 1.56 -1.41; Al(s) 2.18 1.13 -0.23"}}, "notes": ["No barrier was sought between the gas and its adsorbed state."], "run_times": ["a search for a fragment's poses with the learned potential PET-MAD (89 atoms): 196 s on 16 vCPUs (AMD EPYC).", "a search for a step's saddles with the learned potential PET-MAD (89 atoms): 436 s on 16 vCPUs (Intel Xeon).", "rev-vdW-DF2 search for a saddle and its ends in our DFT code, with the learned potential PET-MAD choosing the steps (89 atoms): 806 s on 16 vCPUs (Intel Xeon).", "rev-vdW-DF2 relaxation of a slab in our DFT code (84 atoms): 34 s on 16 vCPUs (Intel Xeon).", "rev-vdW-DF2 single point on a slab in our DFT code, with a search for lower electronic states, 3 runs (84 to 89 atoms): 63 to 515 s each on 16 vCPUs (AMD EPYC, Intel Xeon).", "r²SCAN+rVV10 single point on a slab in our DFT code, with a search for lower electronic states, 2 runs (84 to 89 atoms): 99 to 190 s each on 16 vCPUs (AMD EPYC, Intel Xeon).", "optB88-vdW single point on a slab in our DFT code, with a search for lower electronic states, 2 runs (84 to 89 atoms): 56 to 57 s each on 16 vCPUs (AMD EPYC).", "RPBE single point on a slab in our DFT code, with a search for lower electronic states, 2 runs (84 to 89 atoms): 31 to 36 s each on 16 vCPUs (AMD EPYC).", "searches for saddles and their ends with a learned potential, and not DFT (89 atoms): 23 s on one shared H100.", "rev-vdW-DF2 force constants of an adsorbate by finite differences in our DFT code (89 atoms): 500 s on 16 vCPUs (Intel Xeon)."]}